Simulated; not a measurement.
{"formula": "MgRuTaO6", "space_group": "P4_2nm", "property": "magnetic ground state among collinear orders", "method": {"name": "r²SCAN", "program": "dft", "known_error": "On insulators without a U in our tests, it told rightly whether a magnet has a net moment or is an antiferromagnet in 124 of 135, missed measured ordered moments by 0.4 μB on average, and gave an order to 9 of 22 that really have none. Its competing phases and elements may have used one too. Put on one zero, their energies agreed within 0.13 meV per atom in nine of ten, but about one magnetic run in fifty ended in another state."}, "notes": ["The moments are spins alone, and a site's is that within a sphere whose radius is about 0.4 of its atom's shortest bond. That holds only a third to three quarters of a 4d or 5d ion's spin.", "A label such as O1 counts that element's sites, in the structure's order.", "The values with spin–orbit coupling rest on a further run, with no atom moved and the spins started along c. All the others leave it out.", "The magnetic orders were compared without spin–orbit coupling, which is strong on Ru, and can change which is lowest."], "caution": "Some of these results are doubtful; see the notes after them.", "structure": {"cell": {"a": 4.679, "c": 9.084}, "sites": [["Mg", "2a", 0, 0, 0], ["Ru", "2a", 0, 0, 0.331], ["Ta", "2a", 0, 0, 0.6683], ["O", "4c", 0.1886, 0.1886, 0.4959], ["O", "4c", 0.199, 0.199, 0.1752], ["O", "4c", 0.2049, 0.2049, 0.8234]], "relaxed_in": "r²SCAN", "starting_structure": "a calculated one from the Alexandria database"}, "values": {"magnetic_order": "antiferromagnetic", "kind_of_order_is_decided_in_this_method": true, "net_moment_μB_per_formula_unit": 0.0, "site_moments_μB": {"Ru": [1.54, -1.54], "O1": [0.12, -0.12], "O2": [0.1, -0.1], "O3": [0.07, -0.07]}, "with_spin_orbit": {"sizes_of_spin_moments_μB": {"Ru": 1.54}}, "without_it_on_the_same_k_points": {"sizes_of_spin_moments_μB": {"Ru": 1.54}}, "list_of_orders": [{"order": "the ground state's order (spins opposed in all of the Ru–Ru pairs at 4.68 Å and half at 5.62 Å)", "energy_meV_per_magnetic_atom": -41}, {"order": "spins opposed in half of the Ru–Ru pairs at 4.68 Å and half at 5.62 Å", "energy_meV_per_magnetic_atom": -23}, {"order": "spins opposed in none of the Ru–Ru pairs at 4.68 Å and all at 5.62 Å", "energy_meV_per_magnetic_atom": -4.8}, {"order": "spins opposed in none of the Ru–Ru pairs at 4.68 Å and half at 5.62 Å", "energy_meV_per_magnetic_atom": -2.5}, {"order": "parallel spins", "energy_meV_per_magnetic_atom": 0}]}, "ground_state": {"method": "r²SCAN", "program": "dft", "energy_above_hull_meV_per_atom": 35}, "notes_on_the_results": {"notes": ["By their coarse meshes of k-points, the list's energies can be several meV off.", "Spins are opposed in all of the Ru–Ru pairs at 4.68 Å and in half at 5.62 Å. The spins form (111) layers 1.6 Å apart, two up and two down.", "This is the lowest state found from eight collinear starts. The list's distances and energies, per Ru, are from rougher runs with fewer k-points, on the structure relaxed from parallel spins. With the two compared states relaxed and with the full k-points, this state lies 43 meV per Ru below parallel spins. The list leaves out further states, from −35 up.", "Without a U, the gap in r²SCAN of a compound with moments on an open d shell can be several times too narrow."]}}